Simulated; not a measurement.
{"series": "Capture at the levels of Mg_Ga–v_Ga in β-Ga₂O₃", "what_changes": "the charge", "about": "These values are gathered from the members' own records, and the series may have further members that aren't given here. A pair of members is compared in the methods that have both. The methods disagree on it if two put it in opposite orders, each by more than any stated margin, and it's otherwise too close to tell if one is within that margin. Signs are counted likewise. A percentage is null where the mean size is within the margin. Agreement between methods doesn't show that they're right.", "quantities": [{"quantity": "the level above the valence band, in eV", "methods_and_checks": ["DFT, in supercells of 120 to 224 sites, with the screened hybrid HSE06, r²SCAN with 1/ε∞ of exact exchange (DD-r²SCAN), the middle-range hybrid HISS and plain r²SCAN. Each has its own band edges and its own curves, along the line between the two charges' minima. A small v is a vacancy. HSE06's levels passed their lab check, missing 55 measured ones, mostly in Si, Ge and GaN, by 0.13 eV on average (10% of the gap), while HISS's and r²SCAN's failed it. HSE06's differences within a host missed by 0.14 eV, nearly their own mean size, its only three in oxides were about 0.4 eV too shallow, and no gate oxide or silicon nitride was checked."], "members": [{"member": "(+2/+1)", "note": "It lies on site 1 of Ga's 2 kinds (4 O at a mean 1.84 Å in the crystal) and site 1 of Ga's 2 kinds (4 O at a mean 1.84 Å in the crystal). Its own record has further notes. It's outside the gap in r²SCAN. The search for starts, in HSE06 or r²SCAN, met a state well under its own lowest Mg_Ga–v_Ga(+2), at this charge or another, in which the host had rearranged further or another defect had formed. That state wasn't taken as a start. The search for starts, in HSE06 or r²SCAN, met a state well under its own lowest Mg_Ga–v_Ga(+1), at this charge or another, in which the host had rearranged further or another defect had formed. That state wasn't taken as a start.", "HSE06": 0.62, "DD-r²SCAN": 1.39, "HISS": 1.21, "r²SCAN": -0.13}, {"member": "(-1/-2)", "note": "It lies on site 1 of Ga's 2 kinds (4 O at a mean 1.84 Å in the crystal) and site 2 of Ga's 2 kinds (6 O at a mean 2.00 Å in the crystal). -1 is never the stable charge. Its own record has further notes. Its -1 is a form that was reached from a neighbouring charge, 0.16 eV (4% of the gap) under the search's, and other members may have such a form uncounted.", "HSE06": 1.44, "DD-r²SCAN": 2.16, "HISS": 1.97, "r²SCAN": 0.72}], "agreement": {"margin": 0.03, "all methods": {"on_each_pair's_order": {"disagree": 0}}, "DD-r²SCAN against HSE06": {"on_each_member's_sign": {"disagree": 0}, "on_each_pair's_order": {"disagree": 0}, "mean_difference": 0.745, "mean_absolute_difference_as_percent_of_the_mean_size": 72.3, "mean_absolute_difference_in_changes_between_members_as_percent_of_their_mean_size": 6.1}, "HISS against HSE06": {"on_each_member's_sign": {"disagree": 0}, "on_each_pair's_order": {"disagree": 0}, "mean_difference": 0.56, "mean_absolute_difference_as_percent_of_the_mean_size": 54.4, "mean_absolute_difference_in_changes_between_members_as_percent_of_their_mean_size": 7.3}, "r²SCAN against HSE06": {"on_each_pair's_order": {"disagree": 0}, "mean_difference": -0.735, "mean_absolute_difference_as_percent_of_the_mean_size": 71.4, "mean_absolute_difference_in_changes_between_members_as_percent_of_their_mean_size": 3.7}}}, {"quantity": "the mean of the two charges' relaxation energies, in eV", "methods_and_checks": ["DFT, in supercells of 120 to 224 sites, with the screened hybrid HSE06, r²SCAN with 1/ε∞ of exact exchange (DD-r²SCAN), the middle-range hybrid HISS and plain r²SCAN. Each has its own band edges and its own curves, along the line between the two charges' minima. A small v is a vacancy. These missed their lab check: 20 in HSE06, mostly in GaN, were too large by 0.17 eV on average (53% of their mean), as an offset and not a factor, though changes within a host were good to 28%."], "members": [{"member": "(+2/+1)", "note": "It lies on site 1 of Ga's 2 kinds (4 O at a mean 1.84 Å in the crystal) and site 1 of Ga's 2 kinds (4 O at a mean 1.84 Å in the crystal). Its own record has further notes. HSE06's and r²SCAN's rest on an extended curve.", "HSE06": 1.3, "DD-r²SCAN": 1.44, "HISS": 1.52, "r²SCAN": 0.94}, {"member": "(-1/-2)", "note": "It lies on site 1 of Ga's 2 kinds (4 O at a mean 1.84 Å in the crystal) and site 2 of Ga's 2 kinds (6 O at a mean 2.00 Å in the crystal). -1 is never the stable charge. Its own record has further notes. Its -1 is a form that was reached from a neighbouring charge, 0.16 eV (4% of the gap) under the search's, and other members may have such a form uncounted. r²SCAN's rests on an extended curve. In HSE06, DD-r²SCAN, HISS and r²SCAN Mg_Ga–v_Ga(-2) changes its electronic state on the way to the conduction band, probably as its remaining hole hops to the carrier's atom.", "HSE06": 1.26, "DD-r²SCAN": 1.42, "HISS": 1.5, "r²SCAN": 0.82}], "agreement": {"margin": 0.03, "all methods": {"on_each_member's_sign": {"disagree": 0}, "on_each_pair's_order": {"agree": 0, "disagree": 0}}, "DD-r²SCAN against HSE06": {"on_each_member's_sign": {"disagree": 0}, "on_each_pair's_order": {"agree": 0, "disagree": 0}, "mean_difference": 0.15, "mean_absolute_difference_as_percent_of_the_mean_size": 11.7, "mean_absolute_difference_in_changes_between_members_as_percent_of_their_mean_size": 50.0}, "HISS against HSE06": {"on_each_member's_sign": {"disagree": 0}, "on_each_pair's_order": {"agree": 0, "disagree": 0}, "mean_difference": 0.23, "mean_absolute_difference_as_percent_of_the_mean_size": 18.0, "mean_absolute_difference_in_changes_between_members_as_percent_of_their_mean_size": 50.0}, "r²SCAN against HSE06": {"on_each_member's_sign": {"disagree": 0}, "on_each_pair's_order": {"disagree": 0}, "mean_difference": -0.4, "mean_absolute_difference_as_percent_of_the_mean_size": 31.3, "mean_absolute_difference_in_changes_between_members_as_percent_of_their_mean_size": 200.0}}}, {"quantity": "the classical barrier to capturing an electron, in eV, where the level is in the gap and the curves give one under 2.5", "methods_and_checks": ["DFT, in supercells of 120 to 224 sites, with the screened hybrid HSE06, r²SCAN with 1/ε∞ of exact exchange (DD-r²SCAN), the middle-range hybrid HISS and plain r²SCAN. Each has its own band edges and its own curves, along the line between the two charges' minima. A small v is a vacancy. These missed their lab check: half of 16 in HSE06 were 0.12 to 2.3 eV where the measured activation energy is under 0.09, so a high one doesn't show that the real capture is slow."], "members": [{"member": "(+2/+1)", "note": "It lies on site 1 of Ga's 2 kinds (4 O at a mean 1.84 Å in the crystal) and site 1 of Ga's 2 kinds (4 O at a mean 1.84 Å in the crystal). Its own record has further notes. HSE06's, DD-r²SCAN's and HISS's rest on an extended curve."}, {"member": "(-1/-2)", "note": "It lies on site 1 of Ga's 2 kinds (4 O at a mean 1.84 Å in the crystal) and site 2 of Ga's 2 kinds (6 O at a mean 2.00 Å in the crystal). -1 is never the stable charge. Its own record has further notes. Its -1 is a form that was reached from a neighbouring charge, 0.16 eV (4% of the gap) under the search's, and other members may have such a form uncounted. HSE06's, DD-r²SCAN's and HISS's rest on an extended curve. In HSE06, DD-r²SCAN and HISS Mg_Ga–v_Ga(-2) changes its electronic state on the way to the conduction band, probably as its remaining hole hops to the carrier's atom."}]}, {"quantity": "the classical barrier to capturing a hole, in eV, where the level is in the gap and the curves give one under 2.5", "methods_and_checks": ["DFT, in supercells of 120 to 224 sites, with the screened hybrid HSE06, r²SCAN with 1/ε∞ of exact exchange (DD-r²SCAN), the middle-range hybrid HISS and plain r²SCAN. Each has its own band edges and its own curves, along the line between the two charges' minima. A small v is a vacancy. These missed their lab check: half of 16 in HSE06 were 0.12 to 2.3 eV where the measured activation energy is under 0.09, so a high one doesn't show that the real capture is slow."], "members": [{"member": "(+2/+1)", "note": "It lies on site 1 of Ga's 2 kinds (4 O at a mean 1.84 Å in the crystal) and site 1 of Ga's 2 kinds (4 O at a mean 1.84 Å in the crystal). Its own record has further notes. HSE06's rests on an extended curve.", "HSE06": 0.08, "DD-r²SCAN": 0.0, "HISS": 0.01}, {"member": "(-1/-2)", "note": "It lies on site 1 of Ga's 2 kinds (4 O at a mean 1.84 Å in the crystal) and site 2 of Ga's 2 kinds (6 O at a mean 2.00 Å in the crystal). -1 is never the stable charge. Its own record has further notes. Its -1 is a form that was reached from a neighbouring charge, 0.16 eV (4% of the gap) under the search's, and other members may have such a form uncounted. HSE06's, HISS's and r²SCAN's rest on an extended curve.", "HSE06": 0.03, "r²SCAN": 0.01}]}]}